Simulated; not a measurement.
{"formula": "Sr3Ag7Ge4", "space_group": "C2/m", "property": "electric field gradients and quadrupole couplings", "method": {"name": "r²SCAN", "program": "dft", "known_error": "In our tests on 74 crystals, 83 quadrupole couplings of various elements lay typically 10% from the measured ones, and within 25% four times in five, though small ones can be far off."}, "notes": ["The gradients are for atoms at rest. Vzz is the tensor's principal value of largest size. A coupling is the size of eQVzz/h, for the isotope's tabulated quadrupole moment Q (Stone, IAEA, INDC(NDS)-0833, 2021). A site's number counts its element's sites in the structure's order."], "caution": "Some of these results are doubtful; see the notes after them.", "structure": {"cell": {"a": 16.825, "b": 4.533, "c": 9.866, "beta": 126.01}, "sites": [["Sr", "2a", 0, 0, 0], ["Sr", "4i", 0.3087, 0, 0.3088], ["Ag", "2c", 0, 0, 0.5], ["Ag", "4i", 0.1444, 0, 0.4056], ["Ag", "4i", 0.3196, 0, 0.9724], ["Ag", "4i", 0.4948, 0, 0.719], ["Ge", "4i", 0.1174, 0, 0.8325], ["Ge", "4i", 0.3306, 0, 0.7029]], "relaxed_in": "r²SCAN", "starting_structure": "a calculated one from the Alexandria database"}, "values": {"sites": {"Sr1": {"Vzz_1e21_V_per_m2": 4.63, "asymmetry": 0.76, "isotope": "87Sr", "quadrupole_coupling_size_MHz": 34.1, "highest_NQR_line_MHz": 5.42}, "Sr2": {"Vzz_1e21_V_per_m2": 3.85, "asymmetry": 0.59, "isotope": "87Sr", "quadrupole_coupling_size_MHz": 28.4, "highest_NQR_line_MHz": 4.59}, "Ag1": {"Vzz_1e21_V_per_m2": -10.9, "asymmetry": 0.38}, "Ag2": {"Vzz_1e21_V_per_m2": -5.44, "asymmetry": 0.86}, "Ag3": {"Vzz_1e21_V_per_m2": -2.25, "asymmetry": 0.07}, "Ag4": {"Vzz_1e21_V_per_m2": 10.0, "asymmetry": 0.41}, "Ge1": {"Vzz_1e21_V_per_m2": -8.28, "asymmetry": 0.55, "Vzz_axis": "at 49° to its shortest bond (to Ag)", "isotope": "73Ge", "quadrupole_coupling_size_MHz": 39.2, "highest_NQR_line_MHz": 6.37}, "Ge2": {"Vzz_1e21_V_per_m2": 7.87, "asymmetry": 0.01, "Vzz_axis": "at 69° to its shortest bond (to Ag)", "isotope": "73Ge", "quadrupole_coupling_size_MHz": 37.3, "highest_NQR_line_MHz": 6.22}}}, "ground_state": {"method": "r²SCAN", "program": "dft", "energy_above_hull_meV_per_atom": 88, "magnetic_order": "none"}, "notes_on_the_results": {"notes": ["By Löwdin's projections, Ge1's p orbital along the axis of Vzz holds 1.19 electrons, and the two across it 1.07 each on average; Ge2's p orbital along the axis of Vzz holds 1.01 electrons, and the two across it 1.14 each on average. These counts move charge from anions to cations, so they compare only between sites with like neighbours, and to about 0.03 electron. In our tests an imbalance of under 0.2 electron followed the gradient poorly.", "At Sr1, Sr2, Ag1, Ag2, Ag3 and Ag4, a coarser mesh of k-points may change the gradient by up to a quarter, or by 0.04 × 10²¹ V/m² where it is small.", "Where the asymmetry is near 1, Vzz's sign and axis say little."]}, "run_times": {"this_property": ["r²SCAN single point with electric field gradients, 2 runs (14 atoms): 14 s (288 k-points) and 33 s (675 k-points) on 16 vCPUs (AMD EPYC).", "r²SCAN single point (14 atoms, 288 k-points): 25 s on 16 vCPUs (AMD EPYC).", "Together these used 19 vCPU-minutes."]}}